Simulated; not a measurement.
{"formula": "Na2VOF4", "space_group": "C2/c", "property": "lattice thermal conductivity", "of": {"temperature_K": 300}, "method": {"name": "the phonons' Boltzmann equation with three-phonon, four-phonon and isotope scattering but none by spins, and wave-like tunnelling between branches, on forces from r²SCAN+U", "program": "The DFT code, phono3py 4.13 and FourPhonon 1.3, with our own scripts for the force constants", "known_error": "In our test of r²SCAN near 300 K on 7 crystals with such strongly damped phonons, it was typically a factor of 1.4 from the measured value, and mostly too low. None of those was a metal or a magnet, or held hydrogen."}, "notes": ["The crystal is taken as perfectly ordered, and any mixing of its elements on one kind of site, as in a solid solution, would usually lower the conductivity, and greatly if their masses differ widely.", "The conductivity is a mean over directions, for the perfect lattice as it is at 0 K, whether or not that survives to this temperature.", "The force constants were fitted to the forces in 70 randomly displaced supercells, with Born charges found by perturbation theory with PBEsol+U, on the crystal as relaxed in that, with a U of 2.4 eV on V.", "The forces are those of the ferromagnetic state that was calculated, at 0 K. Heat that the spins carry is left out, and so is their scattering of phonons. That scattering would lower the lattice's part, above all where the spins are disordered. In our test at 300 K, MnF₂, MnO and MnTe, and NiO and Fe₂O₃ with a U, came out at 0.7 to 1.4 times their measured conductivities, but Cr₂O₃ at 3.4 times.", "The strongest bonds set the cubic forces' share, which says little of a loosely held atom.", "The carriers' medians are weighted by the heat that each mode carries, and that of the free path needn't be the product of the other two. These medians follow whichever modes still carry the heat, so more scattering can raise them.", "Branches are counted from the lowest at each wavevector.", "The phonons' mesh has 210 wavevectors, and a listed mode's share of the heat is that of all its equivalent wavevectors together. The modes nearest Γ also stand for the longer waves that the mesh misses, so their shares, and those of the lowest frequencies, depend on the mesh. The four-phonon rates are sampled at random, so the lifetime and share of a mode that is scattered mostly that way can be far off.", "Tunnelling between branches is in the conductivity, and is left out of the shares of the heat and of the medians.", "An element's sites are numbered in the order in which the structure lists them.", "The heat capacity and the diffusivity too are the vibrations' alone.", "Wavevectors q are in the reciprocal axes of the conventional cell.", "The remaining notes are on the crystal's structure and ground state.", "In our tests on five chlorides and bromides, the gap in r²SCAN with a U was up to 1.5 eV too narrow. We have tested no fluoride, whose gap may be several eV too narrow.", "r²SCAN+U can choose the wrong magnetic order, or give one to a crystal that really has none.", "A U can give moments to a compound with one d electron that really has none, as it does the metal SrVO₃, and VO₂, whose ions really pair."], "caution": "Some of these results are doubtful; see the notes after them.", "values": {"conductivity_W_per_m_K": 1.2, "conductivity_by_axis_W_per_m_K": {"a": 1.4, "b": 1.0, "c": 1.4}, "principal_conductivities_W_per_m_K": [1.0, 1.3, 1.4], "isotopically_pure_conductivity_W_per_m_K": 1.2, "conductivity_in_100_nm_grains_W_per_m_K": 1.2, "conductivity_by_axis_within_one_100_nm_grain_W_per_m_K": {"a": 1.3, "b": 0.93, "c": 1.3}, "frequency_below_which_heat_is_carried_in_100_nm_grains_cm-1": {"50%": 49, "90%": 227}, "percent_of_heat_by_the_lowest_three_branches_in_100_nm_grains": 66, "lattice_thermal_diffusivity_mm2_per_s": 0.46, "isochoric_heat_capacity_MJ_per_m3_K": 2.67, "heat_carriers": {"median_free_path_nm": 8.0, "median_speed_km_per_s": 2.5, "median_lifetime_ps": 2.4, "percent_of_heat_capacity_that_carries_half_the_heat": 0.51}, "frequency_below_which_heat_is_carried_cm-1": {"50%": 46, "90%": 209}, "percent_of_heat_by_frequency_cm-1": {"0 to 100": 80, "100 to 200": 9, "200 to 300": 4, "300 to 400": 1, "400 to 500": 1, "500 to 600": 5}, "percent_of_heat_by_branch": {"1": 27, "2": 24, "3": 19, "4": 3, "5": 2, "6": 2, "7 to 96": 24}, "modes_that_carry_the_most_heat": [{"branch": 3, "at": "q = (0, 1/5, 0)", "equivalent_wavevectors": 2, "frequency_cm-1": 30, "speed_km_per_s": 4.5, "lifetime_ps": 9.3, "percent_of_heat": 4.0}, {"branch": 1, "at": "q = (0, 1/5, 1/7)", "equivalent_wavevectors": 4, "frequency_cm-1": 24, "speed_km_per_s": 2.8, "lifetime_ps": 9.8, "percent_of_heat": 3.1}, {"branch": 2, "at": "q = (1/3, 0, 0)", "equivalent_wavevectors": 2, "frequency_cm-1": 25, "speed_km_per_s": 2.6, "lifetime_ps": 14, "percent_of_heat": 3.0}, {"branch": 1, "at": "q = (1/3, 1/5, 0)", "equivalent_wavevectors": 4, "frequency_cm-1": 29, "speed_km_per_s": 2.6, "lifetime_ps": 8.9, "percent_of_heat": 2.9}, {"branch": 2, "at": "q = (0, 1/5, 1/7)", "equivalent_wavevectors": 4, "frequency_cm-1": 28, "speed_km_per_s": 2.7, "lifetime_ps": 8.8, "percent_of_heat": 2.7}, {"branch": 2, "at": "q = (0, 0, 1/7)", "equivalent_wavevectors": 2, "frequency_cm-1": 22, "speed_km_per_s": 3.0, "lifetime_ps": 12, "percent_of_heat": 2.7}, {"branch": 2, "at": "q = (1/3, 1/5, 0)", "equivalent_wavevectors": 4, "frequency_cm-1": 31, "speed_km_per_s": 3.1, "lifetime_ps": 5.8, "percent_of_heat": 2.6}, {"branch": 3, "at": "q = (1/3, 1/5, 0)", "equivalent_wavevectors": 4, "frequency_cm-1": 52, "speed_km_per_s": 4.7, "lifetime_ps": 2.4, "percent_of_heat": 2.4}], "heat_capacity_weighted_anharmonic_linewidth_percent_of_frequency": 7.1, "cubic_forces_at_classical_thermal_displacements_percent_of_harmonic": 19, "four_phonon_percent_of_heat_carrying_phonons_scattering": 24, "tunnelling_percent_of_conductivity": 45}, "structure": {"cell": {"a": 12.628, "b": 10.198, "c": 6.722, "beta": 107.11}, "sites": [["Na", "8f", 0.1019, 0.1062, 0.1241], ["Na", "8f", 0.1667, 0.4039, 0.0312], ["V", "8f", 0.1347, 0.2626, 0.5818], ["O", "8f", 0.0133, 0.3263, 0.5116], ["F", "8f", 0.0932, 0.0909, 0.4611], ["F", "8f", 0.1544, 0.1877, 0.8494], ["F", "8f", 0.1885, 0.3027, 0.3437], ["F", "8f", 0.2121, 0.4151, 0.7271]], "relaxed_in": "r²SCAN+U (U = 1 eV on V)", "starting_structure": "a calculated one from the Materials Project"}, "ground_state": {"method": "r²SCAN+U", "program": "dft", "energy_above_hull_meV_per_atom": 0, "magnetic_order": "ferromagnetic", "kind_of_order_is_decided_in_this_method": false}, "notes_on_the_results": {"notes": ["The direction of the lowest principal value lies along b.", "The conductivity would be 21% higher without four-phonon scattering, and unchanged in the relaxation-time approximation.", "Our own correction for the longest sound waves, which phono3py's mesh samples poorly, gives 9% of the conductivity.", "The grains' walls are taken to scatter every phonon. The conductivity in grains includes 0.56 W/(m K) of tunnelling, which was calculated again with the walls' scattering added to the modes' widths. The values by axis within one grain include tunnelling.", "Tunnelling isn't calculated again for the mean values without four-phonon scattering and with one isotope of each element, but is held at 0.56 W/(m K).", "By the fitted force constants, the lowest optical mode at Γ is 69 cm⁻¹, with 37% of its kinetic energy on F (21% on F1), 27% on O, 21% on Na (20% on Na1) and 15% on V; and the lowest mode of the waves that double the cell, at the zone-boundary point q = (1, 0, 0), is 24 cm⁻¹, with 40% of its kinetic energy on F (13% on F3 and 11% on F4), 29% on V, 21% on Na (14% on Na2) and 10% on O. Under 40 cm⁻¹ the fit can be off by tens of cm⁻¹, and can hide a weak instability. A mode can be low because its atoms are heavy, so these shares needn't show which atom is held most loosely.", "At 300 K its phonons are strongly damped. Heat then also shifts their frequencies, which is left out, and can change the value by a third or more.", "A separate calculation of its harmonic spectrum, by frozen waves, found no imaginary mode at its own wavevectors.", "The remaining notes are on the crystal's structure and ground state.", "The magnetic order is undecided, since the lowest states are too close to rank with confidence.", "The gap depends on the order: in r²SCAN+U and on the same k-points, another state, with opposed spins and no net moment, has a gap that is 0.08 eV wider."]}, "run_times": {"this_property": ["Drawing of randomly displaced supercells: 4 s on 4 vCPUs (AMD EPYC).", "r²SCAN+U single point, 74 runs (spin-polarised): from 10 s (96 atoms, 2 k-points) to 3.9 min (160 atoms, 2×2×2 k-mesh) on 16 vCPUs, summing to 59 min.", "PBEsol+U single point, 2 runs (32 atoms, 30 k-points, spin-polarised): 25 to 26 s each on 4 vCPUs (Intel Xeon).", "PBEsol+U single point (32 atoms, 108 k-points, spin-polarised): 32 s on 16 vCPUs (Intel Xeon).", "PBEsol+U search for the lowest filling of the orbitals (32 atoms, 9 k-points, spin-polarised, light settings): 13 s on 4 vCPUs (Intel Xeon).", "PBEsol+U relaxation (32 atoms, 30 k-points, spin-polarised, 6 steps): 31 s on 16 vCPUs (Intel Xeon).", "PBEsol+U single point with band energies, 2 runs (32 atoms, 108 k-points, spin-polarised): 14 s (bands at 5 k-points) and 28 s (bands at 80 k-points) on 16 vCPUs.", "PBEsol+U DFPT permittivity and Born charges with their ground state (32 atoms, 36 k-points, further k-points of its own for the field's response, spin-polarised): 92 s on 16 vCPUs (Intel Xeon).", "phono3py and FourPhonon, phonon Boltzmann transport with three-phonon scattering and randomly sampled four-phonon processes, after a fit of force constants to given forces (32 atoms, 210 three-phonon q-points): 13 min on 16 vCPUs (AMD EPYC).", "Together these used 20 vCPU-hours."]}}